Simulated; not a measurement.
{"formula": "Na2PbTcCl8", "space_group": "P2/m", "property": "relaxed structure and formation energy", "method": {"name": "r²SCAN+rVV10", "program": "dft"}, "notes": ["A learned potential took the relaxation's first steps, and DFT finished it. No distortion of lower symmetry was looked for, except any that an order of spins or orbitals brings, so the crystal may be unstable against one.", "The values with spin–orbit coupling rest on a further run, with no atom moved and the spins started along c. All the others leave it out. In our tests on four compounds of Pb, formation energies lay 0.12 eV per atom below measured enthalpies on average without the coupling, and 0.03 below with it.", "The hull is built from a list of measured and predicted phases of these elements, in the same method. Most of those were relaxed by a learned potential and then loosely by DFT, which in a few left the potential's cell as it was.", "In our tests the cohesive energies of 22 transition metals missed by 0.4 eV per atom on average, and a compound carries its elements' errors in proportion.", "Without spin–orbit coupling, which lowers free atoms of Tl, Pb, Bi and Po, the cohesive energy is too high.", "The density takes Tc's mass number as 98.", "A label such as Cl1 counts that element's sites, in the structure's order.", "The formation energy is relative to bcc Na, fcc Pb, hcp Tc and Cl₂ molecules.", "Our list of phases has no other structure of this formula, so none was compared.", "Technetium has no stable isotope, so this crystal is radioactive.", "Its gap is called direct or indirect in the zone of the magnetic cell, which is twice as large as the crystal's primitive cell and folds its bands.", "Without a U, the gap in r²SCAN+rVV10 of a compound with moments on an open d shell can be several times too narrow.", "r²SCAN+rVV10 can choose the wrong magnetic order, or give one to a crystal that really has none."], "structure": {"cell": {"a": 6.058, "b": 8.207, "c": 6.325, "beta": 90.9}, "sites": [["Na", "2i", 0, 0.2541, 0], ["Pb", "1g", 0.5, 0, 0.5], ["Tc", "1h", 0.5, 0.5, 0.5], ["Cl", "2m", 0.2304, 0, 0.148], ["Cl", "2n", 0.2773, 0.5, 0.1898], ["Cl", "4o", 0.2713, 0.296, 0.6451]], "relaxed_in": "r²SCAN+rVV10", "before_relaxation": {"source": "a calculated one from the Alexandria database", "space_group": "P2/m", "cell": {"a": 6.299, "b": 8.335, "c": 6.544, "beta": 92.36}, "sites": [["Na", "2i", 0, 0.251, 0], ["Pb", "1g", 0.5, 0, 0.5], ["Tc", "1h", 0.5, 0.5, 0.5], ["Cl", "2m", 0.222, 0, 0.1607], ["Cl", "2n", 0.2687, 0.5, 0.2031], ["Cl", "4o", 0.2881, 0.297, 0.6478]]}}, "values": {"formation_energy_eV_per_atom": -1.469, "energy_above_hull_meV_per_atom": 79, "cohesive_energy_eV_per_atom": 3.35, "band_gap_eV": 1.13, "gap_is_direct": false, "least_direct_gap_eV": 1.18, "density_g_per_cm3": 3.35, "volume_Å3_per_atom": 26.2, "magnetic_order": "antiferromagnetic", "kind_of_order_is_decided_in_this_method": true, "net_moment_μB_per_formula_unit": 0.0, "formation_energy_with_spin_orbit_eV_per_atom": -1.443, "band_gap_with_spin_orbit_eV": 1.1, "dimensions_of_bonding": 3, "is_polar": false, "nearest_neighbours_Å": {"Tc–Cl": 2.36, "Na–Cl": 2.67, "Pb–Cl": 2.74}, "neighbours": {"Na": "6 Cl (2 at 2.67, 2 at 2.82 and 2 at 2.88 Å) [NaCl₆ octahedron, angles 77 to 97°]", "Pb": "6 Cl (2 at 2.74 and 4 at 2.95 Å) [PbCl₆ octahedron, angles 69 to 111°]", "Tc": "6 Cl (2 at 2.36 and 4 at 2.37 Å) [TcCl₆ octahedron]", "Cl1": "2 Na at 2.67 Å and 1 Pb at 2.74 Å", "Cl2": "1 Tc at 2.36 Å and 2 Na at 2.88 Å", "Cl3": "1 Tc at 2.37 Å, 1 Na at 2.82 Å and 1 Pb at 2.95 Å"}, "lowest_mixture_of_other_formulas": [{"formula": "Na2TcCl6", "space_group": "P2_1/c", "share_of_atoms": 0.75, "formation_energy_eV_per_atom": -1.577, "structure_is_from": "Alexandria"}, {"formula": "PbCl2", "space_group": "Pnma", "share_of_atoms": 0.25, "formation_energy_eV_per_atom": -1.464, "structure_is_from": "the Materials Project"}], "energy_above_that_mixture_meV_per_atom": 79}, "notes_on_the_results": {"notes": ["Through its 6 Cl, Na shares edges with 2 Na, and corners with 4 Pb and 4 Tc. Through its 6 Cl, Pb shares edges with 2 Tc, and corners with 8 Na. Through its 6 Cl, Tc shares edges with 2 Pb, and corners with 8 Na."], "on_the_method": {"known_error": "On compounds with a large volume per atom in our tests, it missed measured formation enthalpies by 0.06 eV per atom and volumes by 1.7% on average. Its competing phases and elements may have used any of our builds. Put on one zero, their energies agreed within 0.13 meV per atom in nine of ten, but about one magnetic run in fifty ended in another state."}}, "run_times": {"relaxation_and_ground_state": ["The learned potential PET-MAD, first guess at the structure, which DFT may not use (12 atoms): 11 s on 4 vCPUs (AMD EPYC).", "r²SCAN+rVV10 single point, 5 runs (12 atoms): from 10 s (24 k-points, spin-polarised, light settings) to 35 s (36 k-points, spin-polarised) on 4 vCPUs (Intel Xeon), summing to 93 s.", "r²SCAN+rVV10 single point, 10 runs (spin-polarised): from 6 s (12 atoms, 120 k-points) to 15 s (24 atoms, 75 k-points) on 16 vCPUs, summing to 1.7 min.", "r²SCAN+rVV10 relaxation (12 atoms, 36 k-points, spin-polarised, 7 steps): 8 s on 16 vCPUs (AMD EPYC).", "r²SCAN+rVV10 single point with band energies, 3 runs (24 atoms, spin-polarised): from 14 s (12 k-points, bands at 10 k-points) to 64 s (75 k-points, bands at 62 k-points) on 16 vCPUs, summing to 1.7 min.", "r²SCAN+rVV10+SOC single point with band energies (24 atoms, 12 k-points, bands at 10 k-points): 22 s on 16 vCPUs (Intel Xeon).", "Together these used 70 vCPU-minutes."]}}